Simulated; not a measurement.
{"formula": "La2YSi2", "space_group": "P4/mbm", "property": "surface energy and work function", "of": {"face": "(1 1 0)", "termination": "half a plane of Y, with La at 0.80 Å beneath it as cut"}, "method": {"name": "r²SCAN on a slab", "program": "dft", "known_error": "In our r²SCAN tests on four faces of Fe and Ni, work functions were 0.25 to 1.0 eV too low, and Fe's mean surface energy matched measurement; other magnets' are untested."}, "notes": ["The slab was started in the crystal's magnetic order, and no other was tried at the face.", "The surface stress is rough: in our test on one face of a metal, it went from 0.8 to 1.9 N/m with the mesh and the thickness.", "The cut leaves half of one plane on each side, and a face that ends in a whole plane can have very different values.", "The cut breaks 16.1 La–Y (3.64 Å), 8.1 La–La (4.02 Å), 8.1 La–Si (3.23 Å) and 8.1 Y–Si (3.11 Å) bonds per nm², for the two new faces together.", "The slab is bare and stoichiometric. A learned potential (PET-OMat) chose its cut and starting positions, from which r²SCAN relaxed it. A reconstruction may have been missed, and no other thickness was tried."], "caution": "The crystal's structure or ground state is in some doubt; see the notes after the results.", "structure": {"cell": {"a": 7.717, "c": 4.545}, "sites": [["La", "4g", 0.1766, 0.6766, 0], ["Y", "2b", 0, 0, 0.5], ["Si", "4h", 0.3867, 0.8867, 0.5]], "relaxed_in": "r²SCAN", "starting_structure": "a guess, made by putting other elements into another crystal's structure, and relaxing or resizing it with learned potentials", "slab": {"atoms": 20, "thickness_A": 10.9, "surface_cell": {"a": 4.54, "b": 10.91, "gamma": 90.0}}}, "values": {"surface_energy_J_per_m2": 1.14, "work_function_eV": 2.73, "tensile_surface_stress_averaged_over_directions_N_per_m": 1.2, "outer_atoms_move_out_from_slab_middle_A": {"Y": -0.17}}, "ground_state": {"method": "r²SCAN", "program": "dft", "energy_above_hull_meV_per_atom": 0, "magnetic_order": "ferromagnetic", "kind_of_order_is_decided_in_this_method": false}, "notes_on_the_results": {"notes": ["Another cut of this face gives 1.24 J/m², as the mean of its two sides.", "The remaining notes are on the crystal's structure and ground state.", "The magnetic order is undecided, since the lowest states are too close to rank with confidence. DFT often gives a metal weak moments that the real one lacks, so this one's may not be real."]}, "run_times": {"this_property": ["The learned potential PET-OMat, first guess at the structure, which DFT may not use (10 atoms): 13 s on 4 vCPUs (AMD EPYC).", "The learned potential PET-OMat, screening and relaxations of candidate slabs, 4 runs (at most 96 atoms): from 30 s (1 face) to 3.1 min (12 faces) on 16 vCPUs, summing to 4.7 min.", "r²SCAN relaxation in a fixed cell, 5 runs (spin-polarised, cell with vacuum): from 2.1 min (30 atoms, 25 k-points, 4 steps) to 11 min (40 atoms, 24 k-points, 6 steps) on 16 vCPUs (Intel Xeon), summing to 27 min.", "r²SCAN single point, 9 runs (spin-polarised): from 58 s (10 atoms, 756 k-points) to 14 min (40 atoms, 48 k-points, cell with vacuum) on 16 vCPUs, summing to 29 min.", "Together these used 16 vCPU-hours.", "These runs were for 5 cuts of its faces together."]}}